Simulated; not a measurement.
{"formula": "TiCu3Zn", "space_group": "Cmcm", "property": "optical response and colour of a metal", "method": {"name": "r²SCAN", "program": "dft", "known_error": "In our tests on 21 metals, its reflectance near 633 nm missed the measured one by 4 percentage points in the median, but by 19 to 28 in copper, TiN and AuAl₂, and in an earlier test by 38 in VN."}, "notes": ["The spectrum is that of independent particles, without local fields or spin–orbit coupling. The free electrons' damping isn't calculated, but taken as 0.1 eV. The transitions between bands are smeared by 0.1 eV, and their lifetimes, which would smooth peaks and dips, are left out.", "A reflectance is a flat surface's at normal incidence, and the colour is that of its mirror reflection in daylight. They and ε are means over polarisations. The film is free-standing and has that mean ε, and the sunlight is AM1.5G. The sphere is far smaller than the wavelength, and a value for a range is a mean over photon energy. The dip is the lowest clear local minimum from 390 to 750 nm, and its place is only rough.", "r²SCAN puts the filled d bands of Cu too high, so any transitions from them begin too low, in a true metal by some tenths of an eV.", "The lowest plasmon is taken as the first energy at which ε₁ rises through zero with an ε₂ under 2, or under 5 if that zero is sharp. The strongest peak of energy loss can lie far higher. Over 8 eV ε₁ often grazes zero, so the plasmon can be many eV wide, and another zero could have counted. Its energy hasn't been tested against measurement."], "structure": {"cell": {"a": 4.294, "b": 13.828, "c": 4.298}, "sites": [["Ti", "4c", 0, 0.1467, 0.25], ["Cu", "4c", 0, 0.5438, 0.25], ["Cu", "4c", 0, 0.751, 0.25], ["Cu", "4c", 0, 0.9524, 0.25], ["Zn", "4c", 0, 0.3519, 0.25]], "relaxed_in": "r²SCAN", "starting_structure": "a calculated one from the Alexandria database"}, "values": {"unscreened_plasma_energy_of_free_electrons_eV": 3.58, "least_unscreened_plasma_energy_over_polarisations_eV": 2.51, "polarisation_of_plasmon_and_onset": "along a", "lowest_plasmon_eV": 13.63, "interband_onset_eV": null, "reflectance_percent": {"450 nm": 42, "550 nm": 47, "633 nm": 51, "650 nm": 51}, "permittivity_at_633_nm": {"ε1": 0.59, "ε2": 18}, "dip_in_reflectance": {"wavelength_nm": 480, "reflectance_percent": 42}, "interband_ε2": {"0.5 eV": 43, "0.75 eV": 41, "1 eV": 40, "1.25 eV": 31, "1.5 eV": 22, "2 eV": 17, "3 eV": 14, "5 eV": 7.6}, "colour_CIELAB": {"L*": 75, "a*": 2, "b*": 6, "C*": 6}, "sunlight_absorbed_by_an_opaque_piece_percent": 46, "daylight_through_a_10_nm_film_percent": 30, "width_of_hyperbolic_range_eV": 0.0, "absorption_of_a_small_sphere_in_water_um2_per_um3": {"400 to 700 nm": 14, "700 to 1350 nm": 5.7}, "mean_interband_ε2_from_800_to_2500_nm": 36}, "ground_state": {"method": "r²SCAN", "program": "dft", "energy_above_hull_meV_per_atom": 22, "magnetic_order": "none"}, "notes_on_the_results": {"notes": ["The free electrons' plasma energy is 3.58 eV (4.4 along a, 2.5 along b and 3.6 along c). The plasmon is given for light polarised along a, where the crystal conducts best. That polarisation's ε₁ first rises through zero at 1.13 eV, but with an ε₂ of 24 that is too damped to count as a plasmon. The lowest zero that is sharp, or has little loss, is the plasmon at 13.63 eV.", "Up to 8 eV, the mean ε₂ of the transitions between bands has a local peak of 19 at 3.4 eV. For light polarised along a, the ε₂ of the transitions between bands is already over 1 at 0.3 eV, the lowest energy that is looked at, so no onset is given. A clear window, in which it stays under 1 just above the plasmon, is looked for only where the plasmon lies under 5 eV.", "At 633 nm, by axis, ε is 2.7 + 15i along a, −5.0 + 23i along b and 4.1 + 16i along c. Depending on the polarisation, it reflects 46% along a, 60% along b and 46% along c, a contrast of 14 points.", "The absorption of a small sphere of it in water has no strong, clear peak between 0.5 and 5 eV, but rises to 68 μm² per μm³ by 5 eV. The sphere's plasmon needs ε₁ near −3.5 and a small ε₂.", "From 1.13 eV to 2.52 eV, ε₁ is negative for one polarisation and positive for another, and that is the widest of several such stretches. But to count as hyperbolic it has to be larger in size than ε₂ in both, and no such range is 0.05 eV wide. Within that stretch it comes nearest at 2.26 eV, where ε is 3.6 + 14i along a, −3.9 + 15i along b and 3.2 + 14i along c."]}, "run_times": {"this_property": ["r²SCAN single point with independent-particle optics (10 atoms, 480 k-points, 240-point k-mesh for the optics, 133 bands, k·p interpolation between the k-points): 94 s on 4 vCPUs (AMD EPYC)."]}}